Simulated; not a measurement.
{"conductor": "CuAl2 (θ phase)", "grain_boundary": "asymmetric 31° boundary (-5 -3 4)/(-3 2 1)", "guest": "C", "series": ["One C atom in each repeat of the asymmetric 31° boundary (-5 -3 4)/(-3 2 1) of CuAl2 (θ phase)"], "method_of_the_energies": "Plane-wave PAW DFT in our DFT code, at 0 K, without vibrations or spin–orbit coupling. The periodic cell has 236 atoms, and two boundaries about 15 Å apart, which an inversion makes alike. r²SCAN relaxed its atoms (to 0.015 eV/Å, on a coarser mesh, and without the program's test for saddles) and its third vector. The energies are single points on a mesh of 18 k-points in the whole zone, in a single layer along the normal, with a Gaussian smearing of 0.15 eV extrapolated to none, and with the search for lower electronic states on. Those in PBEsol and RPBE are on r²SCAN's structures, scaled evenly to each method's own bulk volume. The plane waves fade out smoothly around 540 eV in r²SCAN, 510 eV in PBEsol and 510 eV in RPBE. The segregation energy is the cost of moving the guest to the boundary from the perfect crystal, so a negative one favours the boundary. In the perfect crystal the guest is taken as an added atom, and has the lowest of 3 forms that r²SCAN relaxed, in holes that a learned potential proposed. That cell is fixed, and has 144 sites and 66 k-points. Any of the host's formula units that are gained or lost count at the bulk's energy. The clean boundary has the same cutoffs and k-points.", "method_of_the_resistance": "Landauer transmission at zero bias between two semi-infinite perfect crystals, from plane-wave PAW DFT in our DFT code, in r²SCAN, PBEsol and LAK (the meta-GGA of Lebeda, Aschebrock and Kümmel), all on one structure. The junction's potential comes from a slab of 346 atoms, with about 15 Å or more of each crystal, k-points that span 38 Å or more, a Gaussian smearing of 0.1 eV and no search for lower electronic states. Each crystal's potential comes from a bulk run of its own. The plane waves fade out smoothly around 540 eV in r²SCAN, 510 eV in PBEsol and 570 eV in LAK. The conductance per area, G, is averaged over the electrons' energies at 300 K, with the atoms at rest, and is summed over 42 inequivalent k-points in r²SCAN, on a fixed mesh of 10×8. With G₁ and G₂ the perfect crystals' ballistic conductances, the specific resistance is 1/G − (1/G₁ + 1/G₂)/2, a formula that takes the arriving electrons' directions to be randomised. 1 fΩ m² is 10⁻¹⁵ Ω m². The junction is one boundary of the periodic cell, cut midway to the next on each side, and not relaxed again. The program's second, refined self-consistent run was left out.", "structure_found_by": "The clean boundary is the lowest that r²SCAN relaxed after a search on learned potentials. The learned potential PET-MAD relaxed one C atom in each of 199 of the boundary's holes, which gave 95 unlike sites that lie within 4 Å of its plane and beside a disturbed atom. This series takes that potential's three lowest, and others spread evenly over its ranks. This one was number 86 from the lowest, and r²SCAN relaxed it, with no annealing. The guests repeat with the cell.", "tests": "For three lone O and C atoms at such boundaries in Ru and Cu, finer meshes at the boundary changed the segregation energy by at most 0.025 eV (2.5%). A finer sum over k-points, with 15 Å of each crystal in place of 11, changed the added resistance by at most 3% of itself. Thicker grains weren't tested with a guest. Without one, grains about 1.7 times as thick changed the resistance by 7% in MoSi2, by 4% in Cu and by under 2% in seven other conductors. On 15 ordered grain boundaries in 11 conductors, 25 Å of each crystal in the slab changed the resistance by at most 0.5%. As a second code, SIESTA with TBtrans repeated 21 of our smaller general boundaries and faults in PBEsol, on the same structures and by the same formula. Of those, 9 had guests, and all were drawn at random. Our DFT code's whole resistance differed from SIESTA's by a median 0.9%, and by at most 19%.", "lab_check": "We found no usable measurement of what a known amount of an impurity adds to a boundary's resistance. On elemental metals' clean boundaries this method missed its lab check, as in earlier studies, since real polycrystals resisted up to several times as much. These energies haven't been compared with measurements.", "geometry": {"chosen": "At random, from the boundaries with unlike planes on the two sides that fit a small periodic cell, are turned by over 15° and lie over 10° from a symmetric one. It stands for a general boundary, but isn't a draw from a real film's.", "lower grain": {"plane": "(-5 -3 4)", "along_x": "[1 -3 -1]"}, "upper grain": {"plane": "(-3 2 1)", "along_x": "[-1 -1 -1]"}, "disorientation_deg": 31, "that_smallest_equivalent_rotation's_axis_from_the_boundary's_normal_deg": 90, "largest_strain_of_either_grain_in_the_plane_percent": 0.4, "r²SCAN_lattice_constants_A": [6.001, 6.001, 4.8]}, "guests_per_nm2": 0.91, "segregation_energy_eV": {"r²SCAN": 0.96, "PBEsol": 0.78, "RPBE": 0.86}, "resistance": {"r²SCAN": {"specific_resistance_fOhm_m2": 1.08, "conductance_per_fOhm_m2": 0.4673, "perfect_crystal's_ballistic_conductance_per_fOhm_m2": {"lower grain": 0.962, "upper grain": 0.933}, "percent_of_channels_reflected": {"lower grain": 51.4, "upper grain": 49.9}, "percent_that_must_reflect_for_want_of_a_channel_at_the_same_wavevector_of_this_cell": {"lower grain": 7.0, "upper grain": 4.0}, "change_in_the_resistance_on_every_other_k_point_percent": -0.3}, "PBEsol": {"specific_resistance_fOhm_m2": 1.02, "conductance_per_fOhm_m2": 0.4901, "perfect_crystal's_ballistic_conductance_per_fOhm_m2": {"lower grain": 0.995, "upper grain": 0.964}, "percent_of_channels_reflected": {"lower grain": 50.7, "upper grain": 49.2}, "percent_that_must_reflect_for_want_of_a_channel_at_the_same_wavevector_of_this_cell": {"lower grain": 6.0, "upper grain": 3.0}, "change_in_the_resistance_on_every_other_k_point_percent": 0.5}, "LAK": {"specific_resistance_fOhm_m2": 1.12, "conductance_per_fOhm_m2": 0.4553, "perfect_crystal's_ballistic_conductance_per_fOhm_m2": {"lower grain": 0.944, "upper grain": 0.915}, "percent_of_channels_reflected": {"lower grain": 51.7, "upper grain": 50.2}, "percent_that_must_reflect_for_want_of_a_channel_at_the_same_wavevector_of_this_cell": {"lower grain": 7.0, "upper grain": 4.0}, "change_in_the_resistance_on_every_other_k_point_percent": -0.6}}, "its_range_across_methods_as_percent_of_their_mean": 9.4, "resistivity_that_one_such_boundary_across_a_line_every_10_nm_would_add_uOhm_cm": {"r²SCAN": 10.8, "PBEsol": 10.2, "LAK": 11.2}, "the_clean_boundary": {"r²SCAN_energy_J_m2": 0.49, "specific_resistance_fOhm_m2": {"r²SCAN": 0.999, "PBEsol": 0.932, "LAK": 1.03}}, "added_resistance": {"fOhm_m2": {"r²SCAN": 0.085, "PBEsol": 0.088, "LAK": 0.086}, "as_percent_of_the_clean": {"r²SCAN": 8.5, "PBEsol": 9.4, "LAK": 8.3}, "agreement": "Every method has the resistance rise.", "fOhm_m2_on_every_other_k_point": {"r²SCAN": 0.076, "PBEsol": 0.077, "LAK": 0.075}}, "the_boundary": {"about": "In r²SCAN, against the perfect crystal with as many atoms. An atom is disturbed if its dozen or so nearest neighbours lie, as a root mean square, over 0.24 Å from their places on either side, where one of the wrong element counts as missing. Those counts, the distances and the holes are of the host's atoms alone. A guest's neighbours reach to 1.25 times its shortest bond to another element, allowing for the atoms' sizes.", "guests": [{"height_over_the_boundary's_plane_A": -2.7, "neighbours_A": [["Al", 1.97], ["Al", 1.99], ["Cu", 2.11], ["Al", 2.16], ["Al", 2.24], ["Al", 2.25], ["Cu", 2.32]], "Voronoi_volume_A3": 9.0}], "the_guest_in_the_bulk": {"sort": "an added atom", "neighbours_A": [["Al", 1.96], ["Al", 1.96], ["Al", 1.96], ["Al", 1.96]], "Voronoi_volume_A3": 10.9}, "farthest_that_a_host_atom_moved_A": 0.44, "with_the_guests": {"repeat's_area_A2": 110.3, "excess_volume_A3_per_A2": 0.09, "disturbed_atoms_per_nm2": 45.3, "thickness_of_their_layer_A": 7.9, "change_in_pairs_within_2.96_A_per_nm2": {"Al–Al": 22.7, "Al–Cu": -3.6, "Cu–Cu": -0.9}, "shortest_distances_A": {"Al–Al": {"here": 2.58, "in_the_bulk": 2.7}, "Al–Cu": {"here": 2.34, "in_the_bulk": 2.56}, "Cu–Cu": {"here": 2.33, "in_the_bulk": 2.4}}, "roomiest_hole's_distance_to_its_atoms_A": {"here": 2.16, "in_the_bulk": 1.85}}, "clean": {"repeat's_area_A2": 110.3, "excess_volume_A3_per_A2": 0.05, "disturbed_atoms_per_nm2": 42.6, "thickness_of_their_layer_A": 7.5, "change_in_pairs_within_2.96_A_per_nm2": {"Al–Al": 19.9, "Al–Cu": -2.7, "Cu–Cu": -0.9}, "shortest_distances_A": {"Al–Al": {"here": 2.62, "in_the_bulk": 2.7}, "Al–Cu": {"here": 2.34, "in_the_bulk": 2.56}, "Cu–Cu": {"here": 2.35, "in_the_bulk": 2.4}}, "roomiest_hole's_distance_to_its_atoms_A": {"here": 2.13, "in_the_bulk": 1.85}}}, "structure": {"repeat_in_the_plane_A": [[9.7691, 0.0, 0.0], [3.799, 11.289, 0.0]], "lower_crystal": {"fills_the_heights_below_A": 0.0, "vectors_A": [[-9.7691, 0.0, 0.0], [-3.799, -11.289, 0.0], [3.1029, 3.6834, 0.7826]], "atoms_A": [["Cu", 4.945, 4.665, 0.39], ["Cu", 4.364, 6.385, 1.958], ["Al", 1.897, 4.62, -2.565], ["Al", 6.161, 6.907, 0.218], ["Al", 4.988, 5.257, -2.099], ["Al", 3.07, 6.271, -0.249]]}, "atoms_between_A": [["Al", 6.177, 6.908, 0.206], ["Al", 10.502, 5.02, 0.268], ["Cu", 4.942, 4.663, 0.34], ["Cu", 11.704, 10.307, 0.395], ["Al", 6.188, 9.962, 0.531], ["Al", 10.501, 8.083, 0.597], ["Al", 9.24, 10.614, 1.025], ["Al", 3.826, 8.72, 1.039], ["Cu", 1.252, 2.704, 1.154], ["Cu", 8.052, 8.39, 1.201], ["Al", 5.453, 2.34, 1.282], ["Al", 9.786, 0.478, 1.311], ["Al", 8.563, 2.974, 1.785], ["Al", 3.099, 1.059, 1.821], ["Cu", 4.372, 6.406, 1.909], ["Cu", 7.326, 0.72, 1.981], ["Al", 3.095, 4.243, 1.988], ["Al", 8.599, 6.058, 2.115], ["Al", 6.261, 4.777, 2.508], ["Al", 11.649, 6.686, 2.569], ["Cu", 10.461, 4.417, 2.759], ["Cu", 7.465, 10.101, 2.814], ["Al", 6.225, 7.868, 2.861], ["Al", 11.662, 9.699, 2.918], ["Al", 4.927, 10.33, 3.304], ["Al", 9.321, 8.473, 3.434], ["Cu", 6.785, 2.482, 3.49], ["Cu", 3.776, 8.098, 3.519], ["Al", 1.118, 2.076, 3.639], ["Al", 5.552, 0.269, 3.802], ["Al", 3.871, 2.706, 3.909], ["Al", 8.643, 0.788, 4.187], ["Al", 4.264, 5.708, 4.312], ["Cu", 9.84, 6.134, 4.32], ["Cu", 2.863, 0.435, 4.381], ["Al", 8.77, 3.778, 4.515], ["Al", 7.419, 6.492, 4.797], ["Cu", 6.361, 4.247, 5.006], ["C", 5.386, 2.14, 5.028], ["Cu", 13.026, 9.874, 5.139], ["Al", 1.828, 4.521, 5.142], ["Al", 11.685, 7.692, 5.171], ["Al", 7.493, 9.559, 5.318], ["Al", 5.151, 8.217, 5.643], ["Al", 10.552, 10.145, 5.827], ["Cu", 9.294, 7.905, 5.961], ["Cu", 2.251, 2.209, 5.983], ["Al", 7.026, 2.066, 6.157], ["Al", 4.32, 3.618, 6.346], ["Al", 5.115, 11.203, 6.365], ["Al", 4.422, 0.768, 6.384], ["Cu", 5.592, 5.919, 6.434], ["Al", 9.351, 5.536, 6.731], ["Al", 9.768, 2.525, 6.857], ["Al", 3.229, 6.212, 6.934], ["Cu", 8.598, 0.282, 6.947], ["Al", 3.314, 9.14, 7.461], ["Al", 7.366, 7.611, 7.465], ["Cu", 8.712, 9.833, 7.544], ["Al", 10.829, 7.617, 7.886], ["Al", 6.692, 4.384, 7.938], ["Al", 1.663, 4.409, 8.109], ["Cu", 5.375, 2.281, 8.175], ["Cu", 5.036, 7.415, 8.204], ["Al", 2.823, 1.977, 8.438], ["Al", 6.353, 10.042, 8.566], ["Cu", 4.148, 4.395, 8.664], ["Cu", 9.028, 4.148, 8.689], ["Al", 11.018, 10.297, 8.715], ["Al", 7.779, 1.951, 8.75], ["Al", 0.285, 0.189, 9.169], ["Al", 4.858, 0.237, 9.397], ["Cu", 2.835, 6.278, 9.47], ["Cu", 7.756, 6.134, 9.472], ["Al", 8.88, 8.451, 9.711], ["Al", 3.967, 8.474, 10.0], ["Cu", 6.479, 8.107, 10.207], ["Al", 10.162, 5.897, 10.212], ["Cu", 11.305, 8.204, 10.287], ["Al", 5.295, 5.885, 10.326], ["Al", 10.218, 2.794, 10.343], ["Al", 5.3, 2.934, 10.511], ["Al", 2.758, 4.162, 10.884], ["Al", 7.715, 4.083, 10.905], ["Cu", 5.338, 10.146, 11.026], ["Al", 2.704, 1.094, 11.036], ["Cu", 10.143, 10.163, 11.069], ["Al", 7.588, 1.051, 11.219], ["Cu", 0.284, 0.755, 11.777], ["Al", 7.693, 9.815, 11.783], ["Cu", 5.123, 0.76, 11.871], ["Al", 12.541, 9.896, 11.878], ["Al", 7.735, 6.731, 11.966], ["Al", 2.833, 6.774, 11.998], ["Al", 5.248, 8.006, 12.493], ["Al", 10.069, 8.022, 12.507], ["Cu", 3.947, 2.702, 12.606], ["Cu", 8.899, 2.694, 12.641], ["Al", 10.132, 4.912, 12.71], ["Al", 5.237, 4.892, 12.774], ["Al", 1.536, 2.399, 13.332], ["Al", 6.417, 2.418, 13.347], ["Cu", 7.691, 4.631, 13.407], ["Cu", 2.784, 4.643, 13.416], ["Al", 5.344, 10.646, 13.532], ["Al", 10.213, 10.657, 13.584], ["Al", 8.796, 0.592, 14.048], ["Al", 3.882, 0.593, 14.071], ["Cu", 11.366, 6.588, 14.194], ["Cu", 6.495, 6.574, 14.195], ["Al", 7.742, 8.802, 14.275], ["Al", 12.62, 8.801, 14.291], ["Al", 8.929, 6.3, 14.888], ["Al", 4.048, 6.296, 14.899], ["Cu", 5.301, 8.53, 14.958], ["Cu", 10.17, 8.529, 14.984], ["Al", 4.048, 3.238, 15.119], ["Al", 8.942, 3.233, 15.121]], "upper_crystal": {"fills_the_heights_above_A": 15.371, "vectors_A": [[-4.8846, 0.0, 0.0], [1.0856, -11.289, 0.0], [-2.3837, 3.8727, 1.57]], "atoms_A": [["Cu", 11.36, 6.591, 14.195], ["Cu", 10.171, 8.53, 14.978], ["Al", 8.938, 3.238, 15.122], ["Al", 10.092, 8.011, 12.481], ["Al", 10.111, 4.945, 12.696], ["Al", 8.919, 6.304, 14.906]]}}, "run_times": ["relaxations of the guest in the boundary's holes, on the learned potential PET-MAD (236 atoms): 800 s on 32 vCPUs (AMD EPYC).", "r²SCAN relaxation of the boundary with its guest, in our DFT code (236 atoms): 415 s on 16 vCPUs (AMD EPYC 9755).", "r²SCAN single points of the grains' perfect crystals, in our DFT code (6 atoms): 6 s on one H200.", "r²SCAN relaxation of the clean boundary, in our DFT code (234 atoms): 15 s on one H200.", "relaxations of the guest in the perfect crystal's holes, on the learned potential PET-MAD (145 atoms): 121 s on 32 vCPUs (AMD EPYC).", "r²SCAN relaxation of the guest in the perfect crystal, in our DFT code, 3 runs (145 atoms): 13 to 15 s each on one H200.", "r²SCAN single point of the perfect supercell, in our DFT code, 2 runs (144 atoms): 9 to 60 s each on one H200.", "r²SCAN single point of the guest in the perfect crystal, in our DFT code (145 atoms): 52 s on one H200.", "PBEsol relaxation of the bulk, in our DFT code (6 atoms): 36 s on 16 vCPUs (AMD EPYC).", "PBEsol single point of the guest in the perfect crystal, in our DFT code (145 atoms): 30 s on one H200.", "PBEsol single point of the perfect supercell, in our DFT code (144 atoms): 23 s on one H200.", "RPBE relaxation of the bulk, in our DFT code (6 atoms): 35 s on 16 vCPUs (AMD EPYC).", "RPBE single point of the guest in the perfect crystal, in our DFT code (145 atoms): 40 s on one H200.", "RPBE single point of the perfect supercell, in our DFT code (144 atoms): 26 s on one H200.", "r²SCAN single point of the bicrystal with its guests, in our DFT code (236 atoms): 863 s on 32 vCPUs (AMD EPYC).", "r²SCAN single points of the grains' perfect crystals, in our DFT code (6 atoms): 16 s on one H100.", "PBEsol single point of the bicrystal with its guests, in our DFT code (236 atoms): 713 s on 32 vCPUs (AMD EPYC 9755).", "PBEsol single points of the grains' perfect crystals, in our DFT code (6 atoms): 13 s on one H100.", "RPBE single point of the bicrystal with its guests, in our DFT code (236 atoms): 813 s on 32 vCPUs (AMD EPYC 9755).", "RPBE single points of the grains' perfect crystals, in our DFT code (6 atoms): 15 s on one H100.", "r²SCAN single point of the bicrystal, in our DFT code (234 atoms): 45 s on one H100.", "PBEsol single point of the bicrystal, in our DFT code (234 atoms): 30 s on one H100.", "RPBE single point of the bicrystal, in our DFT code (234 atoms): 33 s on one H100.", "r²SCAN transmission in our DFT code, 2 runs (345 to 346 atoms): 146 to 157 s each on one H100.", "PBEsol transmission in our DFT code, 2 runs (345 to 346 atoms): 131 to 142 s each on one H100.", "LAK transmission in our DFT code, 2 runs (345 to 346 atoms): 161 to 170 s each on one H100.", "r²SCAN relaxation of the boundary with its guests taken out again, in our DFT code (234 atoms): 365 s on 16 vCPUs (Intel Xeon)."]}